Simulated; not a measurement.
{"formula": "Hf2TaCo2", "space_group": "Immm", "property": "magnetic ground state among collinear orders", "method": {"name": "r²SCAN", "program": "dft", "known_error": "On metals of V to Ni other than oxides and halides in our tests, it told rightly whether a magnet has a net moment or is an antiferromagnet in 82 of 96, made strong magnets' net moments 14% too large on average, and gave moments to 13 of 22 that have no magnetic order. Its competing phases and elements may have used any of our builds. Put on one zero, their energies agreed within 0.13 meV per atom in nine of ten, but about one magnetic run in fifty ended in another state."}, "notes": ["The values leave out spin–orbit coupling.", "r²SCAN puts the magnetic metals Cr, Fe and Co too low in energy beside many of their compounds, so one that has been made can seem unstable, most of all where that element is among its competing phases."], "values": {"magnetic_order": "none", "kind_of_order_is_decided_in_this_method": true, "net_moment_μB_per_formula_unit": 0.0}, "structure": {"cell": {"a": 3.847, "b": 5.275, "c": 8.105}, "sites": [["Hf", "4i", 0, 0, 0.2982], ["Ta", "2b", 0, 0.5, 0.5], ["Co", "4g", 0, 0.272, 0]], "relaxed_in": "r²SCAN", "starting_structure": "a calculated one from the Alexandria database"}, "ground_state": {"method": "r²SCAN", "program": "dft", "energy_above_hull_meV_per_atom": 152}, "notes_on_the_results": {"notes": ["No lower state came from starting with parallel or opposed spins."]}}